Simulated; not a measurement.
{"formula": "La4Ir2Br", "space_group": "R-3m", "property": "electric field gradients and quadrupole couplings", "method": {"name": "r²SCAN+rVV10", "program": "dft", "known_error": "These runs use's own PAW data, which differ from the ground state's."}, "notes": ["The gradients are for atoms at rest. Vzz is the tensor's principal value of largest size. A coupling is the size of eQVzz/h, for the isotope's tabulated quadrupole moment Q (Stone, IAEA, INDC(NDS)-0833, 2021). A site's number counts its element's sites in the structure's order.", "Spin–orbit coupling is left out, which can move the gradients at and beside Ir. In our tests it moved some heavy elements' by next to nothing, and Bi's in Bi₂Se₃ by over half."], "caution": "Some of these results are doubtful; see the notes after them.", "values": {"sites": {"La1": {"Vzz_1e21_V_per_m2": 2.95, "asymmetry": 0.0, "isotope": "139La", "quadrupole_coupling_size_MHz": 14.7, "highest_NQR_line_MHz": 3.15}, "La2": {"Vzz_1e21_V_per_m2": 0.31, "asymmetry": 0.0, "isotope": "139La", "quadrupole_coupling_size_MHz": 1.54, "highest_NQR_line_MHz": 0.33}, "Ir": {"Vzz_1e21_V_per_m2": -10.8, "asymmetry": 0.0, "Vzz_axis": "along c", "isotope": "191Ir", "quadrupole_coupling_size_MHz": 212, "highest_NQR_line_MHz": 106}, "Br": {"Vzz_1e21_V_per_m2": 1.17, "asymmetry": 0.0, "isotope": "79Br", "quadrupole_coupling_size_MHz": 8.71, "highest_NQR_line_MHz": 4.36}}}, "structure": {"cell": {"a": 4.21, "c": 43.206}, "sites": [["La", "6c", 0, 0, 0.1239], ["La", "6c", 0, 0, 0.279], ["Ir", "6c", 0, 0, 0.4228], ["Br", "3a", 0, 0, 0]], "relaxed_in": "r²SCAN+rVV10", "starting_structure": "a calculated one from the Alexandria database"}, "ground_state": {"method": "r²SCAN+rVV10", "program": "dft", "energy_above_hull_meV_per_atom": 27, "magnetic_order": "none"}, "notes_on_the_results": {"notes": ["By Löwdin's projections in the DFT code, Ir's d orbitals hold 8.10 electrons, and dxy + dx²−y² − (dxz + dyz)/2 − dz² is −0.02, with z along the axis of Vzz. These counts move charge from anions to cations, so they compare only between sites with like neighbours, and to about 0.03 electron. A positive imbalance makes Vzz more positive, but uneven p orbitals, which aren't counted, often outweigh it.", "The gradient at Ir is less sure than the known error says.", "At La1, La2 and Br, a coarser mesh of k-points may change the gradient by up to a quarter, or by 0.04 × 10²¹ V/m² where it is small."]}, "run_times": {"this_property": ["r²SCAN+rVV10 single point with electric field gradients (7 atoms, 2,000 k-points): 3.2 min on 4 vCPUs (Intel Xeon).", "r²SCAN+rVV10 single point with electric field gradients on a coarser k-mesh as a check (7 atoms, 1,024 k-points): 56 s on 4 vCPUs (Intel Xeon).", "r²SCAN+rVV10 single point (7 atoms, 432 k-points): 34 s on 4 vCPUs (Intel Xeon).", "Together these used 19 vCPU-minutes."]}}